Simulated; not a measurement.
{"reaction": "GaH3 + H2S → GaH2(SH) + H2", "what": "Exchange of H in gallium trihydride with H2S, in the gas", "ligands": {"SH": "sulfanyl"}, "about": "Each species is calculated as one uncharged molecule in vacuum, in its lowest form found, whatever its form in a real solid, liquid or vapour. Molecules are chosen to fill series, and some have never been made.", "series": ["Exchange of H in MH3 with H2S, in the gas", "Exchange of X in GaX3 with H2S, in the gas", "Exchange of H in GaH3 with a co-reactant, in the gas"], "method": {"program": "The DFT code, in Gaussian basis sets, with all electrons and scalar relativity (X2C).", "structures": "Shapes, conformers and spins were searched with the learned potential OrbMol-v2. The lowest few of each spin were then relaxed in PBE0-D3(BJ), which also gave the harmonic vibrations. That used x2c-TZVPPall on C and H, and the energies' basis on other atoms.", "energies": "Single points on those structures, each with a search for lower electronic states, in x2c-TZVPPall (quadruple zeta from K on) with added diffuse functions, and with no counterpoise correction. Open shells are unrestricted, and so is a singlet where that lowers it. Each species has the spin that is lowest in ωB97M-V, which is the main method. ωB97M(2) is a double hybrid.", "CCSD(T)": "On restricted Hartree–Fock orbitals, in x2c-TZVPPall, plus MP2's change on going to x2c-QZVPPall with added diffuse functions. Hf to Hg instead have cc-pwCVTZ-PP and cc-pwCVQZ-PP, with core potentials. The valence is correlated, with any shells just under it, and the rest is frozen. It isn't extrapolated to a complete basis.", "thermal_terms": "An ideal gas at 1 bar, of rigid rotors with PBE0-D3(BJ)'s unscaled harmonic vibrations. The entropy of modes under about 100 cm⁻¹ is damped by Grimme's formula. Only one conformer counts, so entropies and free energies of floppy molecules are rough. All the methods share these terms, and the spin–orbit shift.", "charges_and_bond_orders": "Intrinsic charges and spin populations come from the DFT code's own form of intrinsic atomic orbitals, and bond orders are Wiberg–Mayer indices in similar orbitals.", "spin_orbit_coupling": "Only degenerate radicals' first-order lowering is counted, from their PBE0 orbitals, or for a free atom from the DFT code's built-in PBE atom."}, "check_against_measurements": "This reaction counts as unchecked, as the check had too few cases like it. On 30 measured exchange enthalpies (nearly all the mean, per ligand, of replacing all of a centre's halides, methyls or hydrides with HF or water), ωB97M-V is off by a mean of 5 kJ/mol (11%), and passes the marks that were set beforehand.", "check_of_the_search": "Of 139 random reactions that were searched again, with 2.5 times the effort and other random starts, 0 of 263 species and 2 of 32 saddles came out over 4 kJ/mol lower. The largest fall in a barrier was 41 kJ/mol (13%). The reaction enthalpies moved by a mean of 0.1 kJ/mol (0.04%). That leaves out 1 whose repeat hadn't ended.", "products_less_reactants": {"enthalpy_at_298_K_kJ_per_mol": {"ωB97M-V": -81.4, "PBE0-D3(BJ)": -85.8, "r²SCAN-D4": -91.9, "ωB97M(2)": -84.6, "CCSD(T)": -86.6}, "agreement": "The 5 values agree on its sign. They span 11 kJ/mol, or 13% of ωB97M-V's.", "its_parts_kJ_per_mol": {"ωB97M-V electronic energy": -80.0, "spin–orbit shift": 0.0, "PBE0-D3(BJ) zero-point energy": -2.6, "heating to 298 K": 1.3}, "PBE0-D3(BJ)_entropy_at_298_K_J_per_mol_K": -16, "ωB97M-V_Gibbs_energy_at_1_bar_kJ_per_mol": {"298 K": -77, "500 K": -74, "700 K": -73}, "D3(BJ)_dispersion's_part_of_PBE0's_value_kJ_per_mol": -2.6}, "barrier": {"path": "One step, in the reactant's spin, in which one molecule of the co-reactant binds to the centre, and passes a hydrogen to the leaving ligand's donor atom. No other mechanism was searched, and one may be faster. Any complex of the two reactants isn't calculated here. Where a Lewis acid meets a base such as NH3 or H2O, the barrier from their complex can be higher by 100 kJ/mol or more.", "search": "It's the lowest found in 16 tries with the learned potential OrbMol-v2, refined in PBE0-D3(BJ). It was followed downhill to both sides in PBE0-D3(BJ) too.", "check_against_measurements": "This kind of step is unchecked, as the check had no such case. A check on 9 measured activation energies (of β-hydride elimination from alkyls of B, Al and Ga, and of the decay of SiH4, Si2H6 and GeH4) missed its marks, as only 5 gave a saddle in PBE0. With ωB97M-V added for such saddles, 9 of the same cases give one, and ωB97M-V is off by a mean of 10 kJ/mol (6.3%), and most on Si2H6, whose saddle lies under its products. Its changes between like molecules are 83% off, and too few are clear for a verdict.", "from_the_separate_reactants_to_the_saddle_without_tunnelling": {"enthalpy_at_298_K_kJ_per_mol": {"ωB97M-V": 38.0, "PBE0-D3(BJ)": 13.6, "r²SCAN-D4": 5.3, "ωB97M(2)": 38.2, "CCSD(T)": 35.9}, "agreement": "The 5 values agree on its sign. They span 33 kJ/mol, or 86% of ωB97M-V's.", "its_parts_kJ_per_mol": {"ωB97M-V electronic energy": 39.1, "spin–orbit shift": 0.0, "PBE0-D3(BJ) zero-point energy": 5.2, "heating to 298 K": -6.3}, "PBE0-D3(BJ)_entropy_at_298_K_J_per_mol_K": -129, "ωB97M-V_Gibbs_energy_at_1_bar_kJ_per_mol": {"298 K": 77, "500 K": 103, "700 K": 128}, "D3(BJ)_dispersion's_part_of_PBE0's_value_kJ_per_mol": -6.1}, "saddle_in_PBE0-D3(BJ)": {"imaginary_wavenumber_cm⁻¹": 1103, "breaking": [{"bond": "S–H", "length_Å": 1.636, "order": 0.46}, {"bond": "Ga–H", "length_Å": 1.716, "order": 0.51}], "forming": [{"bond": "H–H", "length_Å": 1.111, "order": 0.29}, {"bond": "Ga–S", "length_Å": 2.469, "order": 0.6}], "moving_hydrogen's_intrinsic_charge_e": 0.16, "centre's_intrinsic_charge_e": 0.42, "atoms_Å": "Ga 0.000 0.000 0.000; H 0.257 1.157 -0.977; H 1.212 0.062 1.213; H -1.270 -0.633 0.590; S 1.541 -1.804 -0.684; H 1.597 -0.764 0.578; H 0.944 -2.728 0.085"}}, "rates": {"method": "Transition-state theory for this one path, with no tunnelling or recrossing, for a free precursor molecule in 100 Pa of the co-reactant. It's capped where the step or its reverse would outrun the collisions of hard spheres 5 Å across. Where the two bind by over about 90 kJ/mol, most of the precursor can be held as their complex, and reacts more slowly than this. It's the forward rate alone, in the high-pressure limit, so a small molecule at a reactor's pressure can be far slower, and a surface far faster. The rates aren't checked against measurements, and an error of 10 kJ/mol changes one 8-fold at 300 °C. The methods share their entropies, whose error can be tenfold too, and isn't in the spread.", "200 °C": {"log10_of_the_rate_per_s": {"ωB97M-V": -1.0, "PBE0-D3(BJ)": 1.7, "r²SCAN-D4": 2.6, "ωB97M(2)": -1.0, "CCSD(T)": -0.7}, "spread_across_methods_in_powers_of_ten": 3.6, "in_ωB97M-V": {"set_by": "the saddle", "ΔH_kJ_per_mol": 38, "log10_of_the_prefactor_of_exp(−ΔH/RT)_per_s": 3.2}}, "300 °C": {"log10_of_the_rate_per_s": {"ωB97M-V": -0.2, "PBE0-D3(BJ)": 2.1, "r²SCAN-D4": 2.8, "ωB97M(2)": -0.2, "CCSD(T)": 0.0}, "spread_across_methods_in_powers_of_ten": 3.0, "in_ωB97M-V": {"set_by": "the saddle", "ΔH_kJ_per_mol": 38, "log10_of_the_prefactor_of_exp(−ΔH/RT)_per_s": 3.4}}, "400 °C": {"log10_of_the_rate_per_s": {"ωB97M-V": 0.4, "PBE0-D3(BJ)": 2.3, "r²SCAN-D4": 3.0, "ωB97M(2)": 0.4, "CCSD(T)": 0.6}, "spread_across_methods_in_powers_of_ten": 2.6, "in_ωB97M-V": {"set_by": "the saddle", "ΔH_kJ_per_mol": 39, "log10_of_the_prefactor_of_exp(−ΔH/RT)_per_s": 3.5}}}, "species": [{"species": "GaH3", "name": "gallium trihydride", "formula": "H3Ga", "spin": "singlet", "starts_relaxed": {"by the learned potential": 16, "by DFT, until clearly higher": 3}, "in_PBE0-D3(BJ)": {"bonds_to_the_centre": [{"ligand": "H", "count": 3, "distances_Å": {"Ga–H": 1.554}, "bond_order": 0.95, "relaxed_force_constant_N_per_m": 228, "ligand's_intrinsic_charge_e": -0.16}], "angles_degrees": {"H–Ga–H": [120]}, "centre's_charge_e": {"intrinsic": 0.47, "Bader": 1.18}, "dipole_moment_D": 0.0, "highest_filled_level_eV": -8.59, "orbital_gap_eV": 6.77, "zero_point_energy_kJ_per_mol": 49.2, "entropy_at_298_K_J_per_mol_K": 218, "strongest_harmonic_infrared_bands_[cm⁻¹,km/mol]": [[732, 157], [766, 275], [1989, 496]], "atoms_Å": "Ga 0.000 0.000 0.000; H 0.301 0.939 -1.200; H 1.107 -0.299 1.048; H -1.408 -0.639 0.152"}}, {"species": "H2S", "name": "hydrogen sulfide", "formula": "H2S", "smiles": "S", "spin": "singlet"}, {"species": "GaH2(SH)", "name": "dihydrido(sulfanyl)gallium", "formula": "H3GaS", "spin": "singlet", "starts_relaxed": {"by the learned potential": 24, "by DFT, until clearly higher": 3}, "in_PBE0-D3(BJ)": {"bonds_to_the_centre": [{"ligand": "H", "count": 2, "distances_Å": {"Ga–H": 1.544}, "bond_order": 0.93, "relaxed_force_constant_N_per_m": 236, "ligand's_intrinsic_charge_e": -0.15}, {"ligand": "SH", "count": 1, "distances_Å": {"Ga–S": 2.19}, "bond_order": 1.18, "relaxed_force_constant_N_per_m": 215, "ligand's_intrinsic_charge_e": -0.2}], "angles_degrees": {"H–Ga–H": [127], "H–Ga–S": [115, 118]}, "centre's_charge_e": {"intrinsic": 0.49, "Bader": 1.2}, "dipole_moment_D": 1.17, "highest_filled_level_eV": -7.73, "orbital_gap_eV": 6.21, "zero_point_energy_kJ_per_mol": 60.1, "entropy_at_298_K_J_per_mol_K": 278, "strongest_harmonic_infrared_bands_[cm⁻¹,km/mol]": [[404, 50], [601, 66], [742, 126], [2015, 100], [2029, 173]], "atoms_Å": "Ga 0.000 0.000 0.000; H -1.072 -0.132 -1.103; H -0.167 0.661 1.385; S 1.988 -0.830 -0.396; H 1.688 -1.274 -1.626"}}, {"species": "H2", "name": "hydrogen", "formula": "H2", "smiles": "[H][H]", "spin": "singlet"}], "run_times": ["search over shapes, conformers and spins, with the learned potential OrbMol-v2, 4 runs (2 to 5 atoms): 10 to 20 s each on 4 vCPUs (AMD EPYC).", "PBE0-D3(BJ) relaxations and vibrations, in the DFT code, 4 runs (2 to 5 atoms): 3 to 107 s each on 4 vCPUs (AMD EPYC).", "single points in four functionals, with PBE0's charges and bond orders, in the DFT code, 5 runs (2 to 7 atoms): 10 to 57 s each on 4 vCPUs (AMD EPYC).", "CCSD(T) in a triple-zeta basis, and MP2 in a quadruple-zeta one, in the DFT code, 4 runs (2 to 5 atoms): 3 to 12 s each on 4 vCPUs (AMD EPYC).", "search for the saddle point, with the learned potential OrbMol-v2 (7 atoms): 54 s on 4 vCPUs (AMD EPYC).", "PBE0-D3(BJ) saddle search and vibrations, in the DFT code (7 atoms): 146 s on 4 vCPUs (AMD EPYC).", "CCSD(T) in a triple-zeta basis, and MP2 in a quadruple-zeta one, in the DFT code (7 atoms): 13 s on 8 vCPUs (AMD EPYC)."]}